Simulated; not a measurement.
{"formula": "LuBi2O4Br", "space_group": "P4/mmm", "property": "lattice thermal conductivity", "of": {"temperature_K": 600}, "method": {"name": "the phonons' Boltzmann equation with three-phonon, four-phonon and isotope scattering, and wave-like tunnelling between branches, on forces from r²SCAN", "program": "The DFT code, phono3py 4.13 and FourPhonon 1.3, with our own scripts for the force constants", "known_error": "In our test of r²SCAN near 300 K on 7 crystals with such strongly damped phonons, it was typically a factor of 1.4 from the measured value, and mostly too low."}, "notes": ["The conductivity is a mean over directions, for the perfect lattice as it is at 0 K, whether or not that survives to this temperature.", "The force constants were fitted to the forces in 90 randomly displaced supercells, with Born charges found by perturbation theory with r²SCAN.", "The strongest bonds set the cubic forces' share, which says little of a loosely held atom.", "The carriers' medians are weighted by the heat that each mode carries, and that of the free path needn't be the product of the other two. These medians follow whichever modes still carry the heat, so more scattering can raise them.", "The carriers' speed along a direction is only its part that way, and the figures that name no direction are of the mean.", "Branches are counted from the lowest at each wavevector.", "The phonons' mesh has 1,125 wavevectors, and a listed mode's share of the heat is that of all its equivalent wavevectors together. The modes nearest Γ also stand for the longer waves that the mesh misses, so their shares, and those of the lowest frequencies, depend on the mesh. The four-phonon rates are sampled at random, so the lifetime and share of a mode that is scattered mostly that way can be far off.", "Tunnelling between branches is in the conductivity, and is left out of the shares of the heat and of the medians.", "Wavevectors q are in the reciprocal axes of the conventional cell.", "The vibrations are calculated without spin–orbit coupling, which can shift them with such heavy atoms.", "The remaining notes are on the crystal's structure and ground state.", "The gap in r²SCAN is typically 20 to 30% too narrow, by our tests.", "With spin–orbit coupling a gap in r²SCAN is usually too narrow, so it needn't be nearer the real one than the gap without."], "caution": "Some of these results are doubtful; see the notes after them.", "structure": {"cell": {"a": 3.848, "c": 9.24}, "sites": [["Lu", "1a", 0, 0, 0], ["Bi", "2h", 0.5, 0.5, 0.2662], ["O", "4i", 0, 0.5, 0.1453], ["Br", "1b", 0, 0, 0.5]], "relaxed_in": "r²SCAN", "starting_structure": "a measured one from the Crystallography Open Database"}, "values": {"conductivity_W_per_m_K": 2.9, "conductivity_by_axis_W_per_m_K": {"a": 4.0, "b": 4.0, "c": 0.74}, "isotopically_pure_conductivity_W_per_m_K": 2.9, "conductivity_in_100_nm_grains_W_per_m_K": 2.5, "conductivity_by_axis_within_one_100_nm_grain_W_per_m_K": {"a": 3.4, "b": 3.4, "c": 0.58}, "frequency_below_which_heat_is_carried_in_100_nm_grains_cm-1": {"50%": 66, "90%": 335}, "percent_of_heat_by_the_lowest_three_branches_in_100_nm_grains": 56, "lattice_thermal_diffusivity_mm2_per_s": 1.3, "isochoric_heat_capacity_MJ_per_m3_K": 2.32, "heat_carriers": {"median_free_path_nm": 12, "median_speed_km_per_s": 2.1, "median_lifetime_ps": 5.9, "percent_of_heat_capacity_that_carries_half_the_heat": 2.2}, "heat_carriers_along_the_best_direction": {"median_speed_km_per_s": 2.0, "median_lifetime_ps": 5.1, "percent_of_heat_capacity_that_carries_half_the_heat": 1.5}, "heat_carriers_along_the_worst_direction": {"median_speed_km_per_s": 1.6, "median_lifetime_ps": 15, "percent_of_heat_capacity_that_carries_half_the_heat": 0.12}, "frequency_below_which_heat_is_carried_cm-1": {"50%": 58, "90%": 324}, "percent_of_heat_by_frequency_cm-1": {"0 to 50": 45, "50 to 100": 29, "100 to 150": 8, "150 to 200": 1, "200 to 250": 1, "250 to 300": 4, "300 to 350": 5, "350 to 400": 3, "over 400": 4}, "percent_of_heat_by_branch": {"1": 18, "2": 27, "3": 19, "4": 4, "5": 3, "6": 2, "7 to 24": 28}, "modes_that_carry_the_most_heat": [{"branch": 2, "at": "q = (1/15, 0, 0)", "equivalent_wavevectors": 4, "frequency_cm-1": 18, "speed_km_per_s": 3.0, "lifetime_ps": 58, "percent_of_heat": 3.7}, {"branch": 3, "at": "q = (1/15, 0, 0)", "equivalent_wavevectors": 4, "frequency_cm-1": 25, "speed_km_per_s": 4.3, "lifetime_ps": 19, "percent_of_heat": 2.4}, {"branch": 1, "at": "q = (1/15, 0, 1/5)", "equivalent_wavevectors": 8, "frequency_cm-1": 20, "speed_km_per_s": 2.0, "lifetime_ps": 43, "percent_of_heat": 2.4}, {"branch": 3, "at": "q = (1/15, 1/15, 1/5)", "equivalent_wavevectors": 8, "frequency_cm-1": 42, "speed_km_per_s": 4.1, "lifetime_ps": 11, "percent_of_heat": 2.1}, {"branch": 2, "at": "q = (2/15, 1/15, 1/5)", "equivalent_wavevectors": 16, "frequency_cm-1": 33, "speed_km_per_s": 2.5, "lifetime_ps": 16, "percent_of_heat": 2.1}, {"branch": 3, "at": "q = (1/15, 1/15, 0)", "equivalent_wavevectors": 4, "frequency_cm-1": 40, "speed_km_per_s": 4.5, "lifetime_ps": 16, "percent_of_heat": 2.0}, {"branch": 3, "at": "q = (1/15, 0, 1/5)", "equivalent_wavevectors": 8, "frequency_cm-1": 30, "speed_km_per_s": 3.3, "lifetime_ps": 12, "percent_of_heat": 1.9}, {"branch": 2, "at": "q = (2/15, 1/15, 0)", "equivalent_wavevectors": 8, "frequency_cm-1": 31, "speed_km_per_s": 2.8, "lifetime_ps": 20, "percent_of_heat": 1.6}], "heat_capacity_weighted_anharmonic_linewidth_percent_of_frequency": 6.9, "cubic_forces_at_classical_thermal_displacements_percent_of_harmonic": 21, "four_phonon_percent_of_heat_carrying_phonons_scattering": 16, "tunnelling_percent_of_conductivity": 12}, "ground_state": {"method": "r²SCAN", "program": "dft", "energy_above_hull_meV_per_atom": 0, "magnetic_order": "none"}, "notes_on_the_results": {"notes": ["The conductivity would be 23% higher without four-phonon scattering, and unchanged in the relaxation-time approximation.", "Our own correction for the longest sound waves, which phono3py's mesh samples poorly, gives 7% of the conductivity.", "The grains' walls are taken to scatter every phonon. The conductivity in grains includes 0.34 W/(m K) of tunnelling, which was calculated again with the walls' scattering added to the modes' widths. The values by axis within one grain include tunnelling.", "Tunnelling isn't calculated again for the mean values without four-phonon scattering and with one isotope of each element, but is held at 0.34 W/(m K).", "By the fitted force constants, the lowest optical mode at Γ is 58 cm⁻¹, moving the atoms mostly perpendicular to c, with 95% of its kinetic energy on Bi; and the lowest mode of the waves that double the cell, at Z, is 24 cm⁻¹, moving the atoms mostly perpendicular to c, with 65% of its kinetic energy on Bi and 26% on Lu. Under 40 cm⁻¹ the fit can be off by tens of cm⁻¹, and can hide a weak instability. A mode can be low because its atoms are heavy, so these shares needn't show which atom is held most loosely.", "At 600 K its phonons are strongly damped. Heat then also shifts their frequencies, which is left out, and can change the value by a third or more.", "A separate calculation of its harmonic spectrum, by frozen waves, found no imaginary mode at its own wavevectors."]}, "run_times": {"this_property": ["Drawing of randomly displaced supercells: 1 s on 4 vCPUs (AMD EPYC).", "r²SCAN single point, 80 runs: from 12 s (24 atoms, 12 k-points) to 43 s (40 atoms, 10 k-points) on 4 vCPUs (AMD EPYC), summing to 37 min.", "r²SCAN single point, 14 runs: from 12 s (32 atoms, 18 k-points) to 24 s (40 atoms, 3×3×3 k-mesh) on 16 vCPUs (AMD EPYC), summing to 3.6 min.", "r²SCAN DFPT permittivity and Born charges with their ground state (8 atoms, 100 k-points, further k-points of its own for the field's response): 32 s on 4 vCPUs (AMD EPYC).", "phono3py and FourPhonon, phonon Boltzmann transport with three-phonon scattering and randomly sampled four-phonon processes, after a fit of force constants to given forces (8 atoms, 1,125 three-phonon q-points): 2.2 min on 16 vCPUs (AMD EPYC).", "Together these used 4.0 vCPU-hours."]}}